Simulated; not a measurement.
{"formula": "Y2Ag4Zn3", "space_group": "Fmmm", "property": "electric field gradients and quadrupole couplings", "method": {"name": "r²SCAN", "program": "dft", "known_error": "In our tests on 74 crystals, 83 quadrupole couplings of various elements lay typically 10% from the measured ones, and within 25% four times in five, though small ones can be far off."}, "notes": ["The gradients are for atoms at rest. Vzz is the tensor's principal value of largest size. A coupling is the size of eQVzz/h, for the isotope's tabulated quadrupole moment Q (Stone, IAEA, INDC(NDS)-0833, 2021). A site's number counts its element's sites in the structure's order."], "caution": "Some of these results are doubtful; see the notes after them.", "values": {"sites": {"Y": {"Vzz_1e21_V_per_m2": 1.92, "asymmetry": 0.4}, "Ag": {"Vzz_1e21_V_per_m2": 3.6, "asymmetry": 0.96}, "Zn1": {"Vzz_1e21_V_per_m2": -2.19, "asymmetry": 0.35, "Vzz_axis": "along a", "isotope": "67Zn", "quadrupole_coupling_size_MHz": 6.45, "highest_NQR_line_MHz": 1.89}, "Zn2": {"Vzz_1e21_V_per_m2": -2.81, "asymmetry": 0.16, "Vzz_axis": "at 59° to its shortest bond (to Zn)", "isotope": "67Zn", "quadrupole_coupling_size_MHz": 8.28, "highest_NQR_line_MHz": 2.47}}}, "structure": {"cell": {"a": 5.214, "b": 9.2, "c": 13.926}, "sites": [["Y", "8i", 0, 0, 0.3697], ["Ag", "16m", 0, 0.1616, 0.1712], ["Zn", "4a", 0, 0, 0], ["Zn", "8e", 0.25, 0.25, 0]], "relaxed_in": "r²SCAN", "starting_structure": "a calculated one from the Alexandria database"}, "ground_state": {"method": "r²SCAN", "program": "dft", "energy_above_hull_meV_per_atom": 0, "magnetic_order": "none"}, "notes_on_the_results": {"notes": ["At Zn2, a coarser mesh of k-points changes the gradient by 5%.", "At Y and Ag, a coarser mesh of k-points may change the gradient by up to a quarter, or by 0.04 × 10²¹ V/m² where it is small.", "Where the asymmetry is near 1, Vzz's sign and axis say little."]}, "run_times": {"this_property": ["r²SCAN single point with electric field gradients, 2 runs (9 atoms): 14 s (1,152 k-points) and 33 s (2,592 k-points) on 16 vCPUs (AMD EPYC)."]}}